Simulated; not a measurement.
{"formula": "Ag2Te", "space_group": "P2_12_12_1", "property": "orbital make-up of the electronic states", "method": {"name": "r²SCAN, with Löwdin's projections of the states", "program": "our DFT code", "known_error": "In our tests on 61 crystals, our DFT code and VASP agreed within 0.05 eV on a centre and 1 point on a share nine times in ten, but another choice of orbitals often changes a share by 10 to 60% of itself, and typically moves a centre by 0.1 eV, or by 0.3 for an early metal's d and 0.7 for a metal's p."}, "notes": ["Our DFT code projects the states on free atoms' orbitals, made orthogonal by Löwdin's method, and our own script averages over energy, so counts and shares are approximate.", "A shell's centre is the mean energy of the middle 80% of its filled states, over all its element's atoms, and its marks are the means around their 10% and 90% points. Its count includes its share of the bonds, so a formally empty shell has one too.", "Energies are from the Fermi level, and states are counted down to −12 eV, or −17 for Te 5s and Te 5p. A shell may have gaps between its marks, so its centre is a mean and needn't be a level. Weight in a distant band can pull a mark far out, and the centre too.", "Densities of states are of both spins, and are converged to about 5%, except beside narrow peaks and in dips. Those at the Fermi level are averaged over about 0.1 eV, so beside a steep edge they take in its tail.", "The rest of the states lies in shells that aren't named, such as most elements' outer s, or in no orbital, as between the atoms. Most metals' empty p shells aren't projected on, so their neighbours' counts and shares take in part of that weight.", "These states are calculated without spin–orbit coupling, which would split Te 5p.", "The remaining notes are on the crystal's structure and ground state.", "r²SCAN puts Cu's and Ag's filled d levels too high, so such a compound's gap is typically 0.6 to 1.1 eV too narrow, and can close."], "values": {"filled_shells": {"Ag 4d": {"electrons_per_atom": 9.9, "centre_eV": -4.64, "lower_mark_eV": -5.7, "upper_mark_eV": -3.4}, "Te 5s": {"electrons_per_atom": 1.9, "centre_eV": -11.69, "lower_mark_eV": -12.1, "upper_mark_eV": -7.2}, "Te 5p": {"electrons_per_atom": 4.7, "centre_eV": -3.13, "lower_mark_eV": -5.9, "upper_mark_eV": -0.9}}, "states_at_the_fermi_level_per_eV_per_atom": 0.013, "mean_states_per_eV_per_atom_in_ranges_from_the_fermi_level": {"−1.5 to 0 eV": 0.41, "−0.3 to 0 eV": 0.05, "0 to 0.3 eV": 0.006, "0 to 1.5 eV": 0.17}, "shares_at_the_fermi_level_percent": {"Te 5p": 73, "Ag 4d": 19, "Te 5s": 2, "the rest": 6}, "states_at_the_fermi_level_per_eV_per_atom_of_its_element": {"Ag 4d": 0.004, "Te 5s": 0.001, "Te 5p": 0.028}}, "structure": {"cell": {"a": 4.503, "b": 7.761, "c": 7.94}, "sites": [["Ag", "4a", 0.1175, 0.1689, 0.0971], ["Ag", "4a", 0.1177, 0.1386, 0.7329], ["Te", "4a", 0.1021, 0.5352, 0.088]], "relaxed_in": "r²SCAN", "starting_structure": "a calculated one from the Alexandria database"}, "ground_state": {"method": "r²SCAN", "program": "our DFT code", "energy_above_hull_meV_per_atom": 8, "magnetic_order": "none"}, "notes_on_the_results": {"notes": ["Within 1.5 eV of the Fermi level the density of states, per eV and atom and averaged over about 0.1 eV, is highest (0.72) at −1.30 eV. Within 1.5 eV of the Fermi level it is lowest (0.005) at +0.10 eV.", "The remaining notes are on the crystal's structure and ground state.", "The crystal lies 8 meV per atom above another structure of this formula, one from our own calculations in space group P2_1/c."]}, "run_times": {"this_property": ["Our DFT code, r²SCAN single point with density of states (12 atoms, 200 k-points, 1,215-point k-mesh for the density of states): 74 s on 16 vCPUs (AMD EPYC)."]}}